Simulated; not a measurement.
{"formula": "AgZnAsO4", "space_group": "I-4", "property": "Seebeck coefficient against doping and temperature", "of": {"carriers": "holes"}, "method": {"name": "Boltzmann equation at a constant relaxation time, on HSE06's bands with spin–orbit coupling, as our own script fitted them to its levels and r²SCAN's", "program": "The DFT code and BoltzTraP2 26.3.1", "known_error": "In our only tests with gaps over 1 eV in r²SCAN, on three oxides and TiCoSb, whose gaps reach 2.2 eV, it fell short of all 14 measured coefficients, typically by a third."}, "notes": ["BoltzTraP2 interpolated the bands from 230 k-points that symmetry leaves distinct, and misses further points near the edges by about 1 meV.", "Each mass is that of one parabolic band with as many holes and the same conductivity or Seebeck coefficient.", "The values without an axis are for grains of all orientations side by side.", "While one sign of carrier conducts, the coefficient depends on how the relaxation time changes with energy, and not on its length. The second set of values has scattering in proportion to the density of states, which in doped crystals missed measurements by more, nearly always falling short, and sometimes had the wrong sign.", "Doping only moves the Fermi level in the static crystal's bands, which is crude at 10²¹ per cm³. Phonon drag and polarons are left out, and whether the crystal can be so doped or so heated isn't calculated.", "The remaining notes are on the crystal's structure and ground state.", "r²SCAN puts Cu's and Ag's filled d levels too high, so such a compound's gap is typically 0.8 to 1.5 eV too narrow, and can close."], "caution": "Some of these results are doubtful; see the notes after them.", "values": {"net_doping_per_cm3": [1e+18, 1e+19, 1e+20, 1e+21], "seebeck_coefficient_microvolt_per_K": {"300 K": [731, 533, 337, 150], "600 K": [799, 600, 402, 205], "900 K": [826, 628, 429, 230]}, "seebeck_coefficient_with_scattering_by_density_of_states_microvolt_per_K": {"300 K": [671, 474, 282, 125], "600 K": [768, 570, 373, 183], "900 K": [808, 610, 412, 216]}, "seebeck_coefficient_by_axis_microvolt_per_K": {"a": {"300 K": [732, 534, 338, 150], "600 K": [799, 600, 402, 205], "900 K": [826, 628, 429, 230]}, "c": {"300 K": [709, 511, 316, 140], "600 K": [798, 599, 402, 210], "900 K": [831, 632, 434, 236]}}, "conductivity_over_relaxation_time_1e18_per_ohm_m_s": {"300 K": [0.013, 0.13, 1.2, 12], "600 K": [0.011, 0.11, 1.1, 11], "900 K": [0.01, 0.1, 0.99, 9.6]}, "conductivity_over_relaxation_time_by_axis_1e18_per_ohm_m_s": {"a": {"300 K": [0.018, 0.18, 1.8, 18], "600 K": [0.016, 0.16, 1.6, 16], "900 K": [0.014, 0.14, 1.4, 14]}, "c": {"300 K": [0.0014, 0.014, 0.14, 1.2], "600 K": [0.0012, 0.012, 0.12, 1.1], "900 K": [0.001, 0.01, 0.1, 1.0]}}, "fermi_level_below_the_valence_band_top_eV": {"300 K": [-0.15, -0.09, -0.03, 0.05], "600 K": [-0.36, -0.24, -0.12, 0.01], "900 K": [-0.59, -0.41, -0.23, -0.04]}, "conductivity_mass_in_electron_masses": {"300 K": [2.2, 2.2, 2.3, 2.3], "600 K": [2.5, 2.5, 2.5, 2.6], "900 K": [2.8, 2.8, 2.8, 2.9]}, "seebeck_mass_in_electron_masses": {"300 K": [6.3, 6.3, 6.3, 6.1], "600 K": [5.3, 5.3, 5.3, 5.0], "900 K": [4.4, 4.4, 4.4, 4.1]}, "highest_power_factor_over_relaxation_time_1e10_W_per_m_K2_s": {"300 K": 27, "600 K": 46, "900 K": 51}, "doping_at_that_power_factor_per_cm3": {"300 K": 9e+20, "600 K": 1e+21, "900 K": 1e+21}, "seebeck_coefficient_at_that_power_factor_microvolt_per_K": {"300 K": 159, "600 K": 205, "900 K": 230}, "gap_of_these_bands_eV": 2.75}, "structure": {"cell": {"a": 5.048, "c": 8.002}, "sites": [["Ag", "2a", 0, 0, 0], ["Zn", "2c", 0, 0.5, 0.25], ["As", "2b", 0, 0, 0.5], ["O", "8g", 0.1661, 0.2216, 0.3805]], "relaxed_in": "r²SCAN", "starting_structure": "a calculated one from the Alexandria database"}, "ground_state": {"method": "r²SCAN", "program": "dft", "energy_above_hull_meV_per_atom": 19, "magnetic_order": "none"}, "notes_on_the_results": {"notes": ["The bands are r²SCAN's, corrected by a fit to HSE06's own levels at 52 k-points. Near the edges the fit misses a point that is left out of it by about 1 meV, on average.", "The bands have a gap of 2.75 eV, against a gap of 1.44 eV in r²SCAN with spin–orbit coupling.", "Within 0.3 eV of their top, the valence bands have maxima at a point near k = (0.01, 0.57, 0) (4 valleys, in one spin–orbit branch) and at the zone-boundary point k = (0.5, 0, 0.5) (2 valleys, in one spin–orbit branch, 0.04 eV lower). Here k is in the reciprocal axes of the conventional cell. Valleys with a barrier of under 15 meV between them count as one. Where the coupling parts the spins, a valley that is named for a point may lie beside it.", "The highest power factor is sought among the dopings of 10¹⁷ to 10²¹ per cm³ that give the coefficient the carriers' own sign, and leave the Fermi level within 0.5 eV of the gap. At 600 and 900 K it is still rising at one of those limits."]}, "run_times": {"this_property": ["r²SCAN+SOC single point with band energies, 2 runs (7 atoms, 5×5×5 k-mesh): 18 s (bands at 67 k-points) and 26 s (bands at 166 k-points) on 16 vCPUs (Intel Xeon).", "r²SCAN+SOC single point with band energies, 3 runs (7 atoms, 5×5×5 k-mesh): from 23 s (bands at 13 k-points) to 37 s (bands at 24 k-points) on 4 vCPUs (Intel Xeon), summing to 94 s.", "Gaussian-process model of a hybrid's correction to the bands, 3 runs: 1 to 2 s each on 4 vCPUs (AMD EPYC), summing to 5 s.", "HSE06+SOC single point with band energies, 2 runs (7 atoms, 4×4×4 k-mesh, light settings): 37 s (bands at 17 k-points) and 1.8 min (bands at 21 k-points) on 16 vCPUs.", "BoltzTraP2, band interpolation and Boltzmann transport (7 atoms, 10 bands, 230 irreducible k-points): 13 s on 4 vCPUs (AMD EPYC).", "BoltzTraP2, band interpolation and search for valleys (7 atoms, 10 bands, 230 irreducible k-points): 5 s on 4 vCPUs (AMD EPYC).", "Together these used 57 vCPU-minutes."]}}